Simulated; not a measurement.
{"property": "capture of carriers at a defect's level", "host": "monoclinic HfO₂", "formula": "HfO2", "space_group": "P2_1/c", "defect": "F on a site of O next to Lu on a site of Hf", "symbol": "F_O–Lu_Hf", "level": "(0/-1)", "lies_on": "site 2 of O's 2 kinds (3 Hf at a mean 2.08 Å in the crystal)", "series": ["Capture at the levels of F_O–Lu_Hf in monoclinic HfO₂", "Capture at the (0/-1) level of F_O in monoclinic HfO₂, alone and with a neighbouring defect", "Capture at the (0/-1) level of Lu_Hf in monoclinic HfO₂, alone and with a neighbouring defect"], "method": "Every value is calculated by DFT, and not measured, in our plane-wave PAW DFT code. Each is under its method's name: the screened hybrid HSE06; DD-r²SCAN, which is r²SCAN with a share of 1/ε∞ = 0.22 of unscreened exact exchange; the middle-range hybrid HISS; or plain r²SCAN, whose gap is too narrow. The cell has 144 sites, on r²SCAN's lattice, with one mean-value k-point and smooth cutoffs centred on 510 eV (HSE06 and HISS) and 570 eV (DD-r²SCAN and r²SCAN). Each charge's start came from a search of many sites, shapes and spins in r²SCAN and HSE06, on an earlier build. HSE06 relaxed those starts. To find two states that a downhill path joins, one charge's structure is then given the other charge and relaxed. Each method relaxed both states at those spins, and followed each along the line through the minima, with closed shells kept unpolarised. Lower electronic states were searched for at both minima's structures, and not at the other points. The points take a looser SCF tolerance than the default, which moved a test's energy by under 0.2 meV. Where the carrier leaves its orbital on the defect, the difference of the two curves is extended as a straight line. Levels have Kumagai and Oba's correction (Phys. Rev. B 89, 195205), and count from that method's own band edges. The ions beyond the cell are added, as a second vibration that a point charge displaces, to the relaxation energies, Huang–Rhys factors, light, barriers and cross-sections. Cross-sections follow Alkauskas, Yan and Van de Walle (Phys. Rev. B 90, 075202), on each method's anharmonic curves. All take HSE06's electron–phonon coupling with the bands within 26 meV of the edge, uncorrected for the cell's charge, and a point charge's Sommerfeld factor at HSE06's harmonic mean mass. That analysis is by our own code. There is no spin–orbit coupling, dispersion term, vibrational entropy or narrowing of the gap by vibrations.", "lab_check": {"result": "This kind missed most of the marks that were set before it was compared with measurements. Only its levels passed. The figures are HSE06's, mostly for Si, Ge and GaN, and no gate oxide or silicon nitride was checked.", "levels": "Passed in HSE06 and DD-r²SCAN, and missed in the other two. 55 of 57 were found, and missed by 0.13 eV on average (10% of the gap), and by up to 0.67. DD-r²SCAN's missed by 0.13, HISS's by 0.18 and r²SCAN's by 0.28. Differences within a host missed by 0.14 eV, which is 90% of their mean size, though those over 0.2 eV had the right sign in 93% of pairs. The only three in oxides (Ga₂O₃ and ZnO) were all about 0.4 eV too shallow (34 to 71% of their depth). HSE06's gaps of GaN and AlN are 8% too narrow, and the other hybrids' 5 to 16% too wide. Oxides' gaps may be further off.", "relaxation_energies": "Missed. 20 were too large by 0.17 eV on average (53% of the measured mean), as an offset and not a factor, and the other hybrids' were larger still. In GaN about 0.07 eV of that comes from how the measured ones are defined. Changes within a host were good to 28%, and those over 0.1 eV had the right sign in 96% of pairs. Ten phonon energies were 37% too low, largely as they leave out the ions beyond the cell.", "light": "Missed. All 16 energies were too low, by 0.45 eV on average (17%; DD-r²SCAN's missed by 12% and HISS's by 11%) and by up to 1.3 in ZnO, though changes over 0.2 eV within a host all had the right sign. Ten widths in GaN were within 11% on average, but their order was unreliable.", "cross_sections": "Missed badly. 30 of 44 got a value. The 16 that release under three times their relaxation energy were off by a median factor of 10, and by up to 10⁵. The other 14 were off by a median factor of about 6,000, and by up to 10¹⁰ or more, nearly all too low, as were all 7 at attractive centres.", "barriers": "Missed. The cross-sections' own had a value for only 11, which missed by 0.02 eV on average, or as much as their size. Of the 16 classical barriers on the curves, 8 were under 0.1 eV, and the rest were 0.12 to 2.3 eV. So a high barrier or a small cross-section here doesn't show that the real capture is slow."}, "known_error": "A random sample, of 69 levels of 25 defects, was repeated in HSE06 in a cell about twice as large, at one k-point. In gaps over 2 eV the levels moved by 0.3% of the gap on average, the relaxation energies by 1.5% of their mean and the barriers by 5% of theirs. In narrower gaps those were 1.3%, 7% and 27%, the last mostly in a few cases. Cross-sections typically moved under twofold, but at worst by over 10⁵ (in Ge). By the later, fuller set of those repeats, about one in nine distances between the minima, and one in seven Huang–Rhys factors, moved by 10% or more. Searching 26 crossings in all coordinates changed their barriers by about 20% of their mean, and lowered 5 by over 0.1 eV. In a small cell, VASP's HSE06 repeated 172 sums of the two relaxation energies to 0.3% of their mean in the wider gaps, and to 0.5% in the narrower. In one more it ended in another electronic state, and was 55% higher. A barrier that rests on an extended curve is rough. Searching 61 defects again, with three times the random moves, found a lower state at 7 of their 183 stable charges (4%).", "definitions": "Q is the mass-weighted distance along the straight line from the higher charge's minimum (x = 0) to the lower's (x = 1). A charge's relaxation energy is its energy at the other's structure above its own minimum. Its phonon energy is from the cell's curvature along Q about that minimum, and its Huang–Rhys factor counts the phonons in its relaxation. A barrier on the curves is the least classical energy at which the two states meet, with the carrier at its band's edge. Tunnelling or a crossing off the line can make a real activation energy far lower, and a repulsive centre's field adds to it. Marcus's is (released − λ)²/4λ, for the mean relaxation energy λ, where the two are within twofold. A capture is inverted if it releases more than the final charge's relaxation energy. Light's energies are vertical ones, between the level and that band's edge. They're given where they lie in the gap and both charges keep the carrier on the defect, and don't show that it glows. A width is at half height, for a Gaussian. It takes one vibration along the line for all those in the cell, and so is narrower than they would give wherever soft and stiff ones both take part. A cross-section is for direct capture by many phonons alone, into one final structure, and is the coefficient over √(3kT/m), with the density-of-states mass. It leaves out capture through excited or hydrogen-like states, other vibrations, Auger capture and light, so a real one can be far larger. The carrier is taken to be in its band, though many oxides trap holes by themselves. A host's atom between the sites, with an empty site beside it, has sometimes just swung aside by about 1 Å, with its bonds whole. A small v is a vacancy.", "notes_with_values_in_HSE06_unless_they_name_another_method": ["In this host HSE06 traps a hole with no defect, about 0.11 eV from its band's edge. So a defect binds one only by as much as its level is deeper than that.", "Some of these results are doubtful; see the notes after them."], "band_gap_eV": {"HSE06": 5.72, "DD-r²SCAN": 6.58, "HISS": 6.58, "r²SCAN": 4.59}, "level_above_valence_band_eV": {"HSE06": 5.66, "DD-r²SCAN": 6.18, "HISS": 6.43, "r²SCAN": 4.79}, "distance_between_the_minima_u½Å": {"HSE06": 2.33, "DD-r²SCAN": 2.49, "HISS": 2.48, "r²SCAN": 1.98}, "longest_move_of_an_atom_Å": {"HSE06": 0.19, "DD-r²SCAN": 0.2, "HISS": 0.2, "r²SCAN": 0.17}, "part_of_each_relaxation_energy_from_ions_beyond_the_cell_eV": 0.28, "states": [{"charge": 0, "net_spin_μB": 0, "structure_in_HSE06": "One F lies on a 3-fold site of O, with 2 Hf at 2.12 to 2.25 Å, 1 Lu at 2.22 Å and 3 O at 2.50 to 2.74 Å. One Lu lies on a 7-fold site of Hf, with 6 O at 2.13 to 2.31 Å and 1 F at 2.22 Å. Those two atoms are 2.22 Å apart.", "relaxation_energy_eV": {"HSE06": 1.03, "DD-r²SCAN": 1.14, "HISS": 1.16, "r²SCAN": 0.82}, "phonon_energy_meV": {"HSE06": 34, "DD-r²SCAN": 34, "HISS": 34, "r²SCAN": 33}, "Huang_Rhys_factor": {"HSE06": 26.0, "DD-r²SCAN": 29.0, "HISS": 29.0, "r²SCAN": 19.0}}, {"charge": -1, "net_spin_μB": 1, "structure_in_HSE06": "One F lies on a 3-fold site of O, with 2 Hf at 2.17 to 2.23 Å, 1 Lu at 2.22 Å and 4 O at 2.49 to 2.77 Å. One Lu lies on a 7-fold site of Hf, with 6 O at 2.13 to 2.31 Å and 1 F at 2.22 Å. Those two atoms are 2.22 Å apart.", "relaxation_is_a_rough_one_from_an_extended_curve_in": "HSE06, DD-r²SCAN, HISS and r²SCAN", "relaxation_energy_eV": {"HSE06": 0.76, "DD-r²SCAN": 0.9, "HISS": 0.93, "r²SCAN": 0.39}, "phonon_energy_meV": {"HSE06": 30, "DD-r²SCAN": 31, "HISS": 31, "r²SCAN": 22}, "Huang_Rhys_factor": {"HSE06": 19.0, "DD-r²SCAN": 23.0, "HISS": 24.0, "r²SCAN": 8.1}}], "electron_capture": {"reaction": "F_O–Lu_Hf(0) + e⁻ → F_O–Lu_Hf(-1)", "centre": "neutral", "energy_released_eV": {"HSE06": 0.05, "DD-r²SCAN": 0.4, "HISS": 0.15, "r²SCAN": -0.21}, "barrier_rests_on_an_extended_curve_in": "HSE06, DD-r²SCAN, HISS and r²SCAN", "barrier_on_the_curves_eV": {"DD-r²SCAN": 0.07}, "Marcus's_barrier_eV": {"HSE06": 0.2, "DD-r²SCAN": 0.09, "HISS": 0.19}, "absorbed_light_that_frees_the_carrier_eV": {"HSE06": 1.09, "DD-r²SCAN": 1.54, "HISS": 1.31, "r²SCAN": 0.61}, "no_cross_section": "No usable electron–phonon coupling was obtained."}, "hole_capture": {"reaction": "F_O–Lu_Hf(-1) + h⁺ → F_O–Lu_Hf(0)", "centre": "attractive", "energy_released_eV": {"HSE06": 5.66, "DD-r²SCAN": 6.18, "HISS": 6.43, "r²SCAN": 4.79}, "barrier_on_the_curves_eV": {"HSE06": "over 2.5", "DD-r²SCAN": "over 2.5", "HISS": "over 2.5", "r²SCAN": "over 2.5"}, "Marcus's_barrier_eV": {"HSE06": "over 2.5", "DD-r²SCAN": "over 2.5", "HISS": "over 2.5"}, "emitted_light_eV": {"HSE06": 4.63, "DD-r²SCAN": 5.04, "HISS": 5.26, "r²SCAN": 3.97}, "its_width_at_0_K_eV": {"HSE06": 0.54, "DD-r²SCAN": 0.56, "HISS": 0.57, "r²SCAN": 0.53}, "no_cross_section": "No usable electron–phonon coupling was obtained."}, "agreement_between_methods": {"the_level_lies": {"in the gap's upper half": "HSE06, DD-r²SCAN and HISS", "outside the gap": "r²SCAN"}, "the_lower_barrier_on_the_curves_is": {"the electron's": "HSE06, DD-r²SCAN, HISS and r²SCAN"}, "the_electron's_capture_is": {"not inverted": "HSE06, DD-r²SCAN, HISS and r²SCAN"}, "the_hole's_capture_is": {"inverted": "HSE06, DD-r²SCAN, HISS and r²SCAN"}, "range_of_λ_among_the_hybrids_as_percent_of_its_mean": 15}, "atoms_in_HSE06": {"orbital_that_takes_the_carrier": "By Löwdin's projections at x = 0.5 and one k-point, which can make like atoms differ, it has 27% on Hf1 (mostly d), 17% on Hf4 (mostly d) and 5% on Hf3 (mostly d), and 32% on the half of the atoms that is furthest from the defect.", "bonds_and_near_distances_that_change_most_Å_from_0_to_-1": ["Hf1–Hf4 3.35 → 3.20", "Hf3–O12 2.267 → 2.121", "Hf1–O10 2.124 → 2.208", "Hf1–O12 2.068 → 2.130", "O11–Hf1 2.219 → 2.274", "Hf1–F1 2.115 → 2.168", "Hf4–O13 2.022 → 2.073"], "columns": "atom | place at x = 0, in Å from the defect's middle | move to x = 1, in Å | moments at x = 0 and 1, in μB | Bader charges likewise", "nearest_atoms": ["F1 | 0.65 0.82 -0.37 | -0.01 0.03 0.00 | 0.00 0.01 | -0.81 -0.82", "Lu1 | -0.65 -0.82 0.37 | 0.02 0.01 -0.01 | 0.00 0.00 | 2.25 2.25", "Hf1 | 2.43 1.93 -0.09 | 0.03 0.09 -0.04 | 0.00 0.31 | 2.77 2.53", "O1 | 1.23 -1.80 0.63 | 0.01 0.00 -0.01 | 0.00 0.00 | -1.37 -1.37", "O2 | -1.31 -2.28 -1.13 | 0.01 0.01 0.00 | 0.00 0.00 | -1.41 -1.41", "O3 | -1.74 -2.33 1.57 | 0.01 0.00 -0.01 | 0.00 0.00 | -1.41 -1.41", "O4 | 0.20 -0.03 2.27 | 0.00 0.00 0.01 | 0.00 0.00 | -1.36 -1.37", "Hf2 | -0.19 1.48 -2.35 | 0.01 0.00 0.01 | 0.00 0.01 | 2.78 2.77", "O5 | -2.23 0.43 1.37 | 0.01 0.00 0.00 | 0.00 0.00 | -1.42 -1.42", "O6 | -1.67 0.36 -1.34 | 0.00 0.00 0.00 | 0.00 0.00 | -1.41 -1.42", "O7 | 1.56 2.51 -1.96 | 0.01 -0.01 -0.02 | 0.00 0.01 | -1.37 -1.38", "O8 | 1.14 3.33 0.62 | -0.08 -0.03 0.07 | 0.00 0.03 | -1.36 -1.37", "O9 | 1.00 -0.06 -2.96 | 0.00 -0.01 0.00 | 0.00 0.00 | -1.37 -1.37", "O10 | 2.97 0.42 1.30 | 0.01 0.01 0.01 | 0.00 0.01 | -1.41 -1.41", "O11 | 3.38 0.33 -1.30 | 0.01 -0.02 -0.01 | 0.00 0.01 | -1.41 -1.41", "O12 | 3.90 3.00 -1.07 | 0.17 -0.05 -0.09 | 0.00 0.06 | -1.40 -1.45", "Hf3 | 4.97 1.42 -2.29 | 0.00 -0.01 -0.01 | 0.00 0.04 | 2.77 2.75", "Hf4 | 4.55 4.49 0.34 | -0.07 -0.04 -0.02 | 0.00 0.19 | 2.77 2.64", "O13 | 5.71 5.99 -0.39 | -0.01 -0.01 0.00 | 0.00 0.00 | -1.36 -1.36"]}, "curves_in_HSE06": {"columns": "x | Q in u½Å | the cell's energy in eV above its own minimum, of F_O–Lu_Hf(0) | of F_O–Lu_Hf(-1). Brackets mark a point that the curve leaves out, as one charge's electrons are changing their state there or before it, and a dash one that wasn't obtained.", "points": ["-1.92 | -4.47 | 2.599 | (2.700)", "-1.40 | -3.27 | 1.397 | (1.528)", "-0.91 | -2.12 | 0.596 | (0.751)", "-0.44 | -1.02 | 0.137 | (0.310)", "0.00 | 0.00 | 0.000 | (0.174)", "0.25 | 0.58 | 0.046 | (0.173)", "0.50 | 1.17 | 0.185 | 0.113", "0.75 | 1.75 | 0.419 | 0.033", "1.00 | 2.33 | 0.750 | 0.000", "1.53 | 3.57 | 1.775 | 0.182", "1.95 | 4.54 | 2.904 | 0.619", "2.40 | 5.59 | 4.434 | 1.412", "2.86 | 6.67 | 6.364 | 2.609"]}, "host_crystal": {"primitive_cell_Å": ["5.1136 0.0000 -0.0068", "0.0000 5.1816 0.0000", "-0.8647 0.0000 5.2237"], "supercell_matrix": [[-1, 2, -1], [1, 2, 1], [2, -1, -1]], "nearest_image_Å": 12.4, "means_over_directions_in_r²SCAN": {"optical_permittivity": 4.55, "static_permittivity": 17.6, "mean_longitudinal_optical_phonon_meV": 83}, "masses_of_one_band_and_valley_in_HSE06": {"electron": {"density_of_states": 1.6, "harmonic_mean": 1.3}, "hole": {"density_of_states": 3.1, "harmonic_mean": 2.7}}}, "notes_on_the_results": {"notes_with_values_in_HSE06_unless_they_name_another_method": ["In HSE06, DD-r²SCAN, HISS and r²SCAN part of the carrier's orbital lies far from the defect's middle, so its values may depend on the cell's size.", "In DD-r²SCAN and HISS the carrier changes its orbital on the defect between the minima. The curves keep to one orbital, so barriers beyond that change are less sure.", "In r²SCAN the level lies outside the gap, so one of the two charges would give up its carrier to a band."]}, "run_times": ["HSE06 relaxation and search for lower electronic states in our DFT code, 3 runs (144 atoms): 30 to 38 s each on one H100.", "HSE06 in our DFT code: both charges' relaxations, the points of both curves, and the searches for lower electronic states (144 atoms): 269 s on one H100.", "HSE06 relaxation of the perfect supercell, and band edges in the primitive cell, in our DFT code (144 atoms): 19 s on one H200.", "DD-r²SCAN in our DFT code: both charges' relaxations, the points of both curves, and the searches for lower electronic states (144 atoms): 338 s on one H100.", "DD-r²SCAN relaxation of the perfect supercell, and band edges in the primitive cell, in our DFT code (144 atoms): 26 s on one H200.", "HISS in our DFT code: both charges' relaxations, the points of both curves, and the searches for lower electronic states (144 atoms): 352 s on one H100.", "HISS relaxation of the perfect supercell, and band edges in the primitive cell, in our DFT code (144 atoms): 49 s on one H200.", "r²SCAN in our DFT code: both charges' relaxations, the points of both curves, and the searches for lower electronic states (144 atoms): 1,438 s on 32 vCPUs (AMD EPYC 9755).", "r²SCAN relaxation of the perfect supercell, and band edges in the primitive cell, in our DFT code (144 atoms): 21 s on 32 vCPUs (AMD EPYC)."]}